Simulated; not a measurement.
{"formula": "Sn3Se4", "space_group": "R-3m", "property": "Mössbauer parameters", "of": {"nucleus": "119Sn"}, "method": {"name": "r²SCAN+rVV10", "program": "dft", "known_error": "In our tests its isomer shifts missed 27 measured ones by 0.12 mm/s on average, and its splittings were typically a quarter off, and too large for tin(II)."}, "notes": ["The parameters are for atoms at rest. Velocities are for the γ ray of 23.87 keV. The splitting has the sign of eQVzz, for the excited level's tabulated quadrupole moment Q of −132 mb (Stone, IAEA, INDC(NDS)-0833, 2021). A site's number counts its element's sites in the structure's order.", "The isomer shift is against CaSnO₃ or SnO₂, from the density at the nucleus by a straight line that is fitted to the measured shifts of 27 sites. How well it ranks similar crystals hasn't been tested.", "Spin–orbit coupling is left out, which can move the gradients at and beside Sn. In our tests it moved some heavy elements' by next to nothing, and Bi's in Bi₂Se₃ by over half."], "values": {"sites": {"Sn1": {"isomer_shift_mm_per_s": 2.94, "quadrupole_splitting_mm_per_s": 0.1, "Vzz_1e21_V_per_m2": -1.17, "asymmetry": 0, "Vzz_axis": "along c"}, "Sn2": {"isomer_shift_mm_per_s": 2.85, "quadrupole_splitting_mm_per_s": 0.17, "Vzz_1e21_V_per_m2": -2.06, "asymmetry": 0, "Vzz_axis": "along c"}}, "mean_isomer_shift_mm_per_s": 2.88}, "structure": {"cell": {"a": 4.046, "c": 39.178}, "sites": [["Sn", "3a", 0, 0, 0], ["Sn", "6c", 0, 0, 0.2409], ["Se", "6c", 0, 0, 0.1295], ["Se", "6c", 0, 0, 0.3756]], "relaxed_in": "r²SCAN+rVV10", "starting_structure": "a calculated one from the Alexandria database"}, "ground_state": {"method": "r²SCAN+rVV10", "program": "dft", "energy_above_hull_meV_per_atom": 39, "magnetic_order": "none"}, "notes_on_the_results": {"notes": ["At Sn1, a coarser mesh of k-points changes the quadrupole splitting by 0.01 mm/s.", "By Löwdin's projections, Sn1's valence shell holds 1.68 s and 1.93 p electrons, of which the p orbital along the axis of Vzz holds 0.65 electrons, and the two across it 0.64 each on average; Sn2's valence shell holds 1.67 s and 1.93 p electrons, of which the p orbital along the axis of Vzz holds 0.67 electrons, and the two across it 0.63 each on average. These counts move charge from anions to cations, so they compare only between sites with like neighbours, and to about 0.03 electron. In our tests an imbalance of under 0.2 electron followed the gradient poorly. In a few test crystals an s electron was worth about +3.6 mm/s of shift, and a p electron −0.4."]}, "run_times": {"this_property": ["r²SCAN+rVV10 single point with electric field gradients, 2 runs (7 atoms): 7 s (1,024 k-points) and 12 s (2,000 k-points) on 16 vCPUs (AMD EPYC).", "r²SCAN+rVV10 single point (7 atoms, 432 k-points): 17 s on 4 vCPUs (AMD EPYC).", "Together these used 6.2 vCPU-minutes."]}}